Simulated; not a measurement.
{"formula": "Pb5Zr3Ti2O15", "space_group": "Cm", "property": "dielectric response", "method": {"name": "r²SCAN perturbation theory, at 0 K", "program": "dft", "known_error": "In our tests of r²SCAN on salts of Pb or Bi, without spin–orbit coupling, the static permittivity was typically 17% from the measured one and up to 68% (12 crystals), and no electronic permittivity under 10 was compared with a measurement."}, "notes": ["r²SCAN can greatly overstate the polar distortion of a salt of Pb or Bi, and the frequencies and the static permittivity may then be well off.", "The indices and the reflectance, at normal incidence, hold well below the gap and above the vibrations, and the polarisability is by Clausius and Mossotti's relation. A single permittivity is a mean over directions, and the single index and the reflectance follow from the mean electronic permittivity. The principal indices are listed lowest first, and the birefringence is their spread.", "Tensors have x along a and y in the plane of a and b, and a Born tensor is that of the atom at its site's listed position, with a row for each direction of the field. An element's sites are numbered in the structure's order.", "The listed frequencies are harmonic, at Γ and transverse, with each degenerate set given once. Stability away from Γ wasn't calculated.", "The remaining notes are on the crystal's structure and ground state.", "In a wide-gap oxide of Ti, V, Nb, Ta, Mo or W, the gap in r²SCAN is typically 0 to 15% below the measured edge of absorption, by our tests.", "With spin–orbit coupling a gap in r²SCAN is usually too narrow, so it needn't be nearer the real one than the gap without."], "caution": "Some of these results are doubtful; see the notes after them.", "values": {"static_permittivity": 96.6, "electronic_permittivity": 5.87, "ionic_permittivity": 90.7, "refractive_index": 2.42, "principal_refractive_indices": [2.357, 2.449, 2.463], "birefringence": 0.106, "reflectance_below_the_gap": 0.173, "electronic_polarisability_Å3_per_formula_unit": 51.2, "static_permittivity_tensor": [[97.6, 0, 16.7], [0, 160, 0], [16.7, 0, 31.9]], "electronic_permittivity_tensor": [[5.98, 0, 0.08], [0, 6.07, 0], [0.08, 0, 5.57]], "born_charges_e": [{"site": "Pb1", "mean": 3.49, "tensor": [[3.55, 0, -0.1], [0, 3.57, 0], [-0.29, 0, 3.33]]}, {"site": "Pb2", "mean": 3.41, "tensor": [[3.24, 0, 0.07], [0, 3.74, 0], [0.2, 0, 3.26]]}, {"site": "Pb3", "mean": 3.44, "tensor": [[3.81, 0, 0.02], [0, 3.3, 0], [-0.05, 0, 3.22]]}, {"site": "Pb4", "mean": 3.41, "tensor": [[3.27, 0, -0.12], [0, 3.42, 0], [-0.15, 0, 3.54]]}, {"site": "Pb5", "mean": 3.55, "tensor": [[3.49, 0, 0.28], [0, 3.68, 0], [0.43, 0, 3.47]]}, {"site": "Zr1", "mean": 6.01, "tensor": [[6.4, 0, 0.32], [0, 5.89, 0], [0.32, 0, 5.73]]}, {"site": "Zr2", "mean": 6.03, "tensor": [[6.42, 0, 0.23], [0, 6.17, 0], [0.08, 0, 5.5]]}, {"site": "Zr3", "mean": 5.88, "tensor": [[5.85, 0, 0.08], [0, 6.08, 0], [0.19, 0, 5.72]]}, {"site": "Ti1", "mean": 5.57, "tensor": [[5.86, 0, 0.03], [0, 6.38, 0], [-0.02, 0, 4.46]]}, {"site": "Ti2", "mean": 5.54, "tensor": [[5.71, 0, 0.14], [0, 6.06, 0], [0.2, 0, 4.85]]}, {"site": "O1", "mean": -3.05, "tensor": [[-4.71, 0, 0.43], [0, -1.94, 0], [0.36, 0, -2.48]]}, {"site": "O2", "mean": -3.15, "tensor": [[-4.75, 0, 0.51], [0, -2.18, 0], [0.46, 0, -2.53]]}, {"site": "O3", "mean": -3.02, "tensor": [[-4.71, 0, 0.31], [0, -1.93, 0], [0.29, 0, -2.42]]}, {"site": "O4", "mean": -3.12, "tensor": [[-4.59, 0, 0.54], [0, -2.12, 0], [0.52, 0, -2.63]]}, {"site": "O5", "mean": -3.15, "tensor": [[-4.71, 0, 0.33], [0, -2.12, 0], [0.36, 0, -2.6]]}, {"site": "O6", "mean": -3.08, "tensor": [[-2.44, -0.47, -0.29], [-0.49, -3.64, -0.84], [-0.28, -0.83, -3.14]]}, {"site": "O7", "mean": -3.04, "tensor": [[-2.31, 0.58, -0.35], [0.65, -4.02, 1.02], [-0.33, 0.92, -2.8]]}, {"site": "O8", "mean": -3.05, "tensor": [[-2.21, -0.79, -0.31], [-0.82, -4.09, -1.23], [-0.2, -1.07, -2.85]]}, {"site": "O9", "mean": -3.12, "tensor": [[-2.58, 0.87, -0.26], [0.78, -3.66, 1.08], [-0.26, 1.06, -3.11]]}, {"site": "O10", "mean": -3.14, "tensor": [[-2.51, -0.75, -0.31], [-0.72, -3.6, -0.96], [-0.39, -0.98, -3.32]]}], "infrared_active_frequencies_cm-1": [20, 31, 40, 45, 45, 50, 57, 62, 72, 73, 76, 81, 87, 89, 91, 111, 137, 137, 142, 171, 175, 175, 179, 184, 185, 196, 203, 206, 209, 211, 214, 225, 230, 234, 246, 256, 263, 273, 278, 279, 284, 288, 289, 304, 307, 308, 315, 322, 333, 345, 346, 351, 354, 406, 417, 432, 440, 479, 490, 510, 512, 533, 536, 550, 562, 565, 578, 583, 735, 757, 778, 804], "permittivity_that_each_adds": [12.5, 3.45, 0.76, 8.2, 0.93, 0.02, 3.4, 0.32, 26.0, 2.6, 0.12, 0.07, 7.75, 2.69, 0.34, 0.02, 0.01, 0.34, 1.3, 0.09, 0.16, 0.04, 0.61, 0.27, 2.25, 0.75, 0.34, 0.14, 0.28, 0.69, 2.29, 1.52, 1.68, 0.01, 0.39, 0.5, 3.33, 0.43, 0.04, 0.65, 0.27, 0.26, 0.01, 0.01, 0.01, 0.08, 0.03, 0.15, 0.04, 0.04, 0.22, 0.16, 0.0, 0.04, 0.03, 0.02, 0.02, 0.4, 0.66, 0.0, 0.04, 0.04, 0.43, 0.18, 0.0, 0.05, 0.23, 0.0, 0.0, 0.01, 0.0, 0.0], "other_optical_frequencies_cm-1": [], "highest_polar_longitudinal_frequency_cm-1": 804}, "measured": ["Measured on PbZr0.6Ti0.4O3 (alloy, R3m): refractive index 2.45 (film, at 800 nm, ellipsometry).", "Measured on PbZr0.6Ti0.4O3 (alloy): static permittivity 608 (film, at 1 kHz, random orientation).", "Measured on PbZr0.6Ti0.4O3 (alloy, perovskite): static permittivity 751 (sputtered film).", "Measured on PbZr0.6Ti0.4O3 (alloy, rhombohedral, R3m): static permittivity 950 (film, 298 K, at 100 kHz, doped with 2 mol% Mn, normal to substrate, impedance analyzer)."], "structure": {"cell": {"a": 17.286, "b": 5.779, "c": 7.194, "beta": 105.52}, "sites": [["Pb", "2a", 0, 0, 0], ["Pb", "2a", 0.1833, 0, 0.8013], ["Pb", "2a", 0.3999, 0, 0.6043], ["Pb", "2a", 0.5895, 0, 0.4035], ["Pb", "2a", 0.7812, 0, 0.1879], ["Zr", "2a", 0.3885, 0, 0.0543], ["Zr", "2a", 0.7892, 0, 0.6551], ["Zr", "2a", 0.9903, 0, 0.454], ["Ti", "2a", 0.1926, 0, 0.2646], ["Ti", "2a", 0.5919, 0, 0.8634], ["O", "2a", 0.0918, 0, 0.3165], ["O", "2a", 0.2809, 0, 0.1229], ["O", "2a", 0.4908, 0, 0.9157], ["O", "2a", 0.6837, 0, 0.729], ["O", "2a", 0.8813, 0, 0.5072], ["O", "4b", 0.0426, 0.2635, 0.6335], ["O", "4b", 0.1386, 0.2482, 0.021], ["O", "4b", 0.236, 0.2525, 0.4132], ["O", "4b", 0.3436, 0.2383, 0.8215], ["O", "4b", 0.4469, 0.2581, 0.2245]], "relaxed_in": "r²SCAN", "starting_structure": "a calculated one from the Materials Project"}, "ground_state": {"method": "r²SCAN", "program": "dft", "energy_above_hull_meV_per_atom": 33, "magnetic_order": "none"}, "notes_on_the_results": {"notes": ["Of the 90.7 that the ions add to the mean permittivity, 26.0 comes from the vibration at 72 cm⁻¹ (kinetic energy 49% O, 36% Pb and 11% Zr), 12.5 from that at 20 cm⁻¹ (89% Pb) and 8.20 from that at 45 cm⁻¹ (89% Pb). The polar vibrations' mean frequency, weighted by what each adds and taken over inverse squares, is 44 cm⁻¹.", "The lowest optical vibration's kinetic energy is 89% Pb, and the highest one's 97% O.", "In this method a strain lowers the structure's energy, so it is mechanically unstable, and these values are for it undistorted."]}, "run_times": {"this_property": ["r²SCAN DFPT Γ-point phonons, permittivity and Born charges with their ground state (25 atoms, 36 k-points, further k-points of its own for the field's response): 8.9 min on 4 vCPUs (AMD EPYC).", "r²SCAN DFPT Γ-point phonons with their ground state (25 atoms, 120 k-points): 10 s on one H100 GPU.", "Together these used 36 vCPU-minutes and 10 s of an H100."]}}